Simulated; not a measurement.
{"formula": "SrCaZnP2", "space_group": "Cmc2_1", "property": "phonon spectrum", "method": {"name": "harmonic phonons by finite displacements in r²SCAN", "program": "The DFT code for the forces and phonopy 4.13 for the interpolation, with our own scripts for the force constants and sums", "known_error": "In our tests of r²SCAN on insulators without moments, the highest optical frequency at Γ, without any longitudinal shift, was typically 1.3% from the measured one (91 crystals) and the entropy at 298 K 1.2% (62), with nine in ten within about 6 and 4%, but one soft polar mode was 30% too low."}, "notes": ["The force constants are from frozen waves at 6 distinct wavevectors, on a superlattice that is at least 8 Å across.", "The LO–TO splitting is from Born charges and ε∞ found by perturbation theory with r²SCAN.", "The optical frequencies at Γ are without the shift of the longitudinal modes.", "On a superlattice under 10 Å across the displacements may be off by 5% or more, since it has few of the long waves on which they rest.", "The sums over the modes are given whether or not the crystal survives to each temperature, and leave out anharmonicity and thermal expansion.", "An instability between the calculated wavevectors could be missed, as could a weak one to a uniform strain.", "The Debye temperature is that of a Debye spectrum with the same mean frequency, and can lie far from the usual one, which rests on the sound waves.", "The dispersion's lines are in the reciprocal axes of the conventional cell, and run from Γ up to the wave that doubles the primitive cell. A point with * is interpolated, which is least sure for the lowest branches, and can make a real mode imaginary. At ζ = 0 the longitudinal modes have their shift for that direction. On a superlattice under 10 Å across, a low mode with * can be off by half or more, as one was in our test of HfVGe.", "Wavevectors q are in the reciprocal axes of the conventional cell. After ≡ comes the shortest equivalent one."], "structure": {"cell": {"a": 4.075, "b": 16.369, "c": 7.348}, "sites": [["Sr", "4a", 0, 0.0315, 0], ["Ca", "4a", 0, 0.2065, 0.33], ["Zn", "4a", 0, 0.3789, 0.1061], ["P", "4a", 0, 0.171, 0.7285], ["P", "4a", 0, 0.4235, 0.7988]], "relaxed_in": "r²SCAN", "starting_structure": "a calculated one, made by putting other elements into a structure from the Materials Project or the Crystallography Open Database and relaxing it with the learned potential PET-OMat"}, "values": {"has_imaginary_modes": false, "highest_frequency_cm-1": 349, "optical_frequencies_at_gamma_cm-1": [68, 70, 95, 102, 106, 113, 118, 127, 128, 141, 152, 156, 174, 183, 196, 207, 214, 219, 223, 228, 231, 268, 272, 295, 297, 298, 310], "highest_longitudinal_frequency_at_gamma_cm-1": 349, "frequencies_at_zone_boundary_cm-1": {"q = (1, 0, 0) ≡ (0, 1, 0)": [46, 52, 52, 57, 69, 85, 102, 103, 111, 117, 125, 134, 144, 155, 156, 156, 188, 197, 210, 220, 221, 221, 244, 254, 271, 286, 295, 297, 308, 317], "q = (1, 0, 1/2) ≡ (0, 1, 1/2)": [49, 49, 70, 70, 73, 73, 102, 102, 106, 106, 140, 140, 149, 149, 151, 151, 192, 192, 214, 214, 221, 221, 232, 232, 281, 281, 296, 296, 322, 322], "q = (0, 0, 1/2)": [50, 50, 61, 61, 66, 66, 109, 109, 112, 112, 122, 122, 150, 150, 151, 151, 190, 190, 221, 221, 221, 221, 240, 240, 273, 273, 296, 296, 325, 325], "q = (1/2, 1/2, 0)": [68, 75, 89, 92, 105, 116, 123, 124, 133, 138, 140, 145, 146, 156, 174, 179, 179, 190, 200, 203, 216, 223, 256, 258, 276, 279, 281, 295, 326, 332], "q = (1/2, 1/2, 1/2)": [75, 75, 78, 78, 116, 116, 117, 117, 132, 132, 144, 144, 153, 153, 172, 172, 188, 188, 204, 204, 224, 224, 259, 259, 280, 280, 286, 286, 327, 327]}, "dispersion_cm-1": {"(ζ, 0, 0)": {"ζ = 0": [0, 0, 0, 68, 70, 95, 102, 106, 113, 118, 127, 128, 141, 152, 156, 174, 183, 196, 207, 214, 219, 228, 231, 249, 268, 272, 297, 298, 310, 349], "ζ = 1/2*": [68, 76, 89, 92, 104, 118, 123, 124, 133, 135, 143, 144, 146, 155, 175, 176, 181, 190, 199, 204, 215, 223, 256, 258, 276, 279, 282, 294, 326, 332], "ζ = 1": [46, 52, 52, 57, 69, 85, 102, 103, 111, 117, 125, 134, 144, 155, 156, 156, 188, 197, 210, 220, 221, 221, 244, 254, 271, 286, 295, 297, 308, 317]}, "(0, ζ, 0)": {"ζ = 0": [0, 0, 0, 68, 74, 95, 102, 106, 113, 118, 127, 130, 141, 153, 156, 175, 183, 200, 207, 219, 223, 226, 228, 260, 268, 295, 297, 298, 298, 318], "ζ = 1/2*": [28, 33, 36, 67, 72, 86, 104, 106, 115, 116, 127, 131, 142, 153, 156, 165, 187, 198, 210, 220, 220, 223, 237, 258, 269, 290, 295, 298, 304, 317], "ζ = 1": [46, 52, 52, 57, 69, 85, 102, 103, 111, 117, 125, 134, 144, 155, 156, 156, 188, 197, 210, 220, 221, 221, 244, 254, 271, 286, 295, 297, 308, 317]}, "(0, 0, ζ)": {"ζ = 0": [0, 0, 0, 69, 70, 95, 104, 106, 113, 120, 128, 128, 141, 152, 156, 174, 187, 196, 207, 214, 219, 223, 231, 256, 270, 272, 295, 298, 310, 334], "ζ = 1/4*": [29, 36, 45, 65, 65, 87, 97, 107, 112, 115, 123, 139, 144, 148, 155, 164, 188, 193, 212, 220, 223, 223, 229, 251, 272, 272, 295, 297, 315, 332], "ζ = 1/2": [50, 50, 61, 61, 66, 66, 109, 109, 112, 112, 122, 122, 150, 150, 151, 151, 190, 190, 221, 221, 221, 221, 240, 240, 273, 273, 296, 296, 325, 325]}}, "density_of_states": {"bin_width_cm-1": 20, "percent_of_modes": [0, 1, 3, 9, 5, 10, 10, 10, 5, 8, 7, 7, 5, 6, 6, 3, 5, 0]}, "mean_frequency_cm-1": 179, "mean_frequency_by_element_cm-1": {"Sr": 119, "Ca": 165, "Zn": 141, "P": 234}, "debye_temperature_of_the_mean_frequency_K": 343, "widest_gap_cm-1": 0, "zero_point_energy_meV_per_atom": 33.2, "vibrational_free_energy_meV_per_atom": {"50 K": 33, "100 K": 29, "200 K": 11, "298 K": -18, "600 K": -148, "1000 K": -380}, "vibrational_entropy_J_per_K_mol_atoms": {"50 K": 3.2, "100 K": 10.6, "200 K": 23.5, "298 K": 32.4, "600 K": 49.2, "1000 K": 61.8}, "isochoric_heat_capacity_J_per_K_mol_atoms": {"50 K": 6.6, "100 K": 15.0, "200 K": 21.4, "298 K": 23.2, "600 K": 24.5, "1000 K": 24.8}, "isochoric_specific_heat_at_298_K_J_per_g_K": 0.455, "mean_on_site_force_constant_N_per_m": {"Sr": 84, "Ca": 70, "Zn": 98, "P": 109}, "rms_displacement_along_one_axis_at_298_K_Å": {"Sr": 0.099, "Ca": 0.108, "Zn": 0.113, "P": 0.097}, "rms_displacement_along_one_axis_at_0_K_Å": {"Sr": 0.043, "Ca": 0.054, "Zn": 0.049, "P": 0.053}, "rms_displacement_by_axis_at_298_K_Å": {"Sr": {"a": 0.094, "b": 0.11, "c": 0.093}, "Ca": {"a": 0.096, "b": 0.104, "c": 0.122}, "Zn": {"a": 0.088, "b": 0.133, "c": 0.113}, "P": {"a": 0.083, "b": 0.106, "c": 0.1}}}, "ground_state": {"method": "r²SCAN", "program": "dft", "energy_above_hull_meV_per_atom": 62, "magnetic_order": "none"}, "notes_on_the_results": {"notes": ["The zone's boundary is listed only where a wave doubles the cell. The softest mode there has 69% of its kinetic energy on Zn and 13% on Sr. Zn moves furthest.", "The spectrum has no gap wider than 6 cm⁻¹.", "The remaining notes are on the crystal's structure and ground state.", "The crystal lies 62 meV per atom above another structure of this formula, one from OQMD in space group Cmc2_1 too but with its atoms arranged differently.", "At its size, the gap in r²SCAN is typically 20 to 40% too narrow, by our tests, and can be under half the real one."]}, "run_times": {"this_property": ["r²SCAN single point, 81 runs: from 18 s (10 atoms, 256 k-points) to 43 s (20 atoms, 128 k-points) on 16 vCPUs (AMD EPYC), summing to 40 min.", "r²SCAN DFPT permittivity and Born charges with their ground state (10 atoms, 120 k-points, 630-point k-mesh for the density and further k-points of its own for the field's response): 76 s on 16 vCPUs (AMD EPYC).", "phonopy, phonon spectrum and thermal properties from given force constants (10 atoms): 3 s on 4 vCPUs (AMD EPYC).", "phonopy, phonon density of states from given force constants (10 atoms): 2 s on 4 vCPUs (AMD EPYC).", "phonopy, phonon dispersion from given force constants (10 atoms): 1 s on 4 vCPUs (AMD EPYC).", "Together these used 11 vCPU-hours."]}}